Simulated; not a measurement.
{"formula": "AgBr", "space_group": "Fm-3m", "property": "the optical frequencies, with the atoms that move in each", "method": {"name": "lattice dynamics at Γ, starting from the crystal as relaxed in BLYP", "program": "our DFT code", "run_in": "BLYP", "as_run": ["Our DFT code calculated the vibrations at Γ by perturbation theory in BLYP, for the relaxed crystal."], "in_general": "The harmonic frequencies at the zone centre of the primitive cell are calculated in the ground state's own method and magnetic order, for a metal or an insulator. They leave out the longitudinal shift, anharmonicity and the rest of the zone, so they can't show that a crystal is stable. Against 15 or more crystals' measurements, r²SCAN's and HSE06's highest frequency was typically 2 or 3% off, more if soft. Our DFT code gives the force constants, or VASP the forces on displaced atoms, from which our own scripts take them. The scripts impose the crystal's symmetry and the acoustic sum rule, and find the modes."}, "notes": ["Our DFT code calculated the vibrations at Γ by perturbation theory in BLYP, for the relaxed crystal."], "structure": {"cell": {"a": 6.008}, "sites": [["Ag", "4a", 0, 0, 0], ["Br", "4b", 0.5, 0.5, 0.5]], "relaxed_in": "BLYP", "starting_structure": "a measured one from the Crystallography Open Database"}, "values": {"lowest_optical_vibration_at_Γ_in_cm⁻¹": 49, "highest_vibration_at_Γ_without_the_longitudinal_shift_in_cm⁻¹": 49}, "notes_on_the_results": {"notes": ["Optical vibrations at Γ in cm⁻¹: 49 (×3). Its kinetic energy is 57% Br and 43% Ag. In a polar crystal these are the transverse frequencies.", "Each element's frequency in cm⁻¹, if one of its atoms moved in every primitive cell, all in step, with the other atoms held, as a root mean square over sites and directions: Ag 32 and Br 38. The root mean square of all the frequencies at Γ, with the three acoustic ones as zero, is 35 cm⁻¹."]}, "run_times": {"this_calculation": ["Our DFT code, BLYP DFPT Γ-point phonons with their ground state (2 atoms, 7×7×7 k-mesh): 4 s on 4 vCPUs (Intel Xeon)."]}}